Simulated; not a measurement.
{"formula": "K2NaTlF6", "space_group": "Fm-3m", "property": "lattice thermal conductivity", "of": {"temperature_K": 300}, "method": {"name": "harmonic phonons by finite displacements in r²SCAN", "program": "Our DFT code for the forces and phonopy 4.13 for the interpolation, with our own scripts for the force constants and sums", "known_error": "In our tests of r²SCAN, 11 of 136 crystals with a measured structure had an imaginary mode, and in 7 crystals whose lowest mode was at 20i to 73i cm⁻¹, VASP's lay within 9 cm⁻¹ of it."}, "notes": ["The vibrations are calculated without spin–orbit coupling, which can shift them with such heavy atoms.", "The remaining notes are on the crystal's structure and ground state.", "A real form can lie above another if it is made at high pressure or temperature. DFT can also misrank two forms, as r²SCAN puts rutile above anatase, and hcp Co above bcc.", "The gap of a halide in r²SCAN is typically 25 to 35% too narrow, by our tests."], "caution": "Some of these results are doubtful; see the notes after them.", "values": {"conductivity_W_per_m_K": null}, "structure": {"cell": {"a": 8.694}, "sites": [["K", "8c", 0.25, 0.25, 0.25], ["Na", "4a", 0, 0, 0], ["Tl", "4b", 0.5, 0.5, 0.5], ["F", "24e", 0.2525, 0, 0]], "relaxed_in": "r²SCAN", "starting_structure": "a calculated one from the Materials Project"}, "ground_state": {"method": "r²SCAN", "program": "our DFT code", "energy_above_hull_meV_per_atom": 21, "magnetic_order": "none"}, "notes_on_the_results": {"notes": ["No conductivity was calculated, since the Boltzmann equation needs every phonon to be real.", "There are imaginary modes at 8 of the 8 wavevectors that were calculated. The lowest calculated mode is 91i cm⁻¹ at Γ. It has 100% of its kinetic energy on F. F moves furthest. So the crystal would distort at 0 K, unless zero-point motion prevents it. Heat can make such a structure stable, which harmonic phonons can't show.", "The remaining notes are on the crystal's structure and ground state.", "Another structure of this formula, one from Alexandria in space group P2_1/c, lies 21 meV per atom below the crystal."]}, "run_times": {"this_property": ["Our DFT code, r²SCAN single point, 13 runs: from 6 s (10 atoms, 4×4×4 k-mesh) to 26 s (20 atoms, 32 k-points) on 4 vCPUs (AMD EPYC), summing to 3.2 min.", "Our DFT code, r²SCAN single point, 25 runs (40 atoms, 16 k-points): 11 to 16 s each on 16 vCPUs (AMD EPYC), summing to 5.5 min.", "Our DFT code, r²SCAN DFPT permittivity and Born charges with their ground state (10 atoms, 4×4×4 k-mesh, further k-points of its own for the field's response): 11 s on 4 vCPUs (AMD EPYC).", "phonopy, phonon spectrum and thermal properties from given force constants (10 atoms): 4 s on 4 vCPUs (Intel Xeon).", "phonopy, phonon density of states from given force constants (10 atoms): 5 s on 4 vCPUs (Intel Xeon).", "Together these used 1.7 vCPU-hours."]}}